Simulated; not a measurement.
{"formula": "RbCON4H", "space_group": "P-1", "property": "surface energy and band edges", "of": {"face": "(0 1 1)", "termination": "N, with N at 0.13 Å and N at 0.82 Å beneath it as cut"}, "method": {"name": "r²SCAN on a slab, with HSE06 for the band edges that are marked so", "program": "dft", "known_error": "In our tests on ten faces, ionisation energies were on average 0.4 eV off in HSE06 and 0.8 in r²SCAN, and up to 1.1 and 1.7 too low (MgO), and seven faces' affinities 0.3 and 0.4 eV off on average, and up to 0.9 and 1.2; the surface energy is untested."}, "notes": ["The cut breaks 10.9 Rb–N (3.12 to 3.23 Å) bonds per nm², for the two new faces together.", "The slab is bare and stoichiometric. A learned potential (PET-OMat) chose its cut and starting positions, from which r²SCAN relaxed it, with its middle held. A reconstruction may have been missed.", "The remaining notes are on the crystal's structure and ground state.", "The gap in r²SCAN is typically 20 to 30% too narrow, by our tests."], "caution": "Some of these results are doubtful; see the notes after them.", "structure": {"cell": {"a": 4.915, "b": 7.229, "c": 7.417, "alpha": 64.48, "beta": 72.08, "gamma": 89.65}, "sites": [["Rb", "2i", 0.1151, 0.4226, 0.2714], ["C", "2i", 0.3817, 0.9154, 0.7825], ["O", "2i", 0.3362, 0.7252, 0.8359], ["N", "2i", 0.1853, 0.0505, 0.7544], ["N", "2i", 0.3093, 0.2421, 0.6971], ["N", "2i", 0.37, 0.9677, 0.2603], ["N", "2i", 0.4257, 0.7722, 0.3104], ["H", "2i", -0.0289, 0.0243, 0.7644]], "relaxed_in": "r²SCAN", "starting_structure": "a measured one from the Crystallography Open Database", "slab": {"atoms": 48, "thickness_A": 18.2, "surface_cell": {"a": 4.92, "b": 7.95, "gamma": 70.3}}}, "values": {"surface_energy_J_per_m2": 0.13, "ionisation_energy_eV": 6.18, "electron_affinity_eV": 2.02, "ionisation_energy_hse06_eV": 6.72, "electron_affinity_hse06_eV": 1.51, "gap_at_face_eV": 4.16, "tensile_surface_stress_averaged_over_directions_N_per_m": -0.3, "outer_atoms_move_out_from_slab_middle_A": {"N": -0.26}}, "ground_state": {"method": "r²SCAN", "program": "dft", "energy_above_hull_meV_per_atom": 208, "magnetic_order": "none"}, "notes_on_the_results": {"notes": ["The face is weakly bound and r²SCAN lacks long-range dispersion forces, so its surface energy may be too low."]}, "run_times": {"this_property": ["The learned potential PET-OMat, first guess at the structure, which DFT may not use (16 atoms): 12 s on 4 vCPUs (Intel Xeon).", "The learned potential PET-OMat, screening and relaxations of candidate slabs, 3 runs (at most 128 atoms): from 2.9 min (1 face) to 10 min (14 faces) on 16 vCPUs (AMD EPYC), summing to 16 min.", "r²SCAN relaxation in a fixed cell, 8 runs (12 k-points, cell with vacuum): from 13 s (48 atoms, 2 steps) to 26 s (32 atoms, 20 steps) on 16 vCPUs, summing to 2.4 min.", "r²SCAN single point, 8 runs (15 k-points, cell with vacuum): from 9 s (32 atoms) to 28 s (48 atoms) on 16 vCPUs, summing to 2.0 min.", "r²SCAN single point, 7 runs: from 16 s to 44 s (both of those: 32 atoms, 6 k-points, cell with vacuum) on 4 vCPUs, summing to 3.2 min.", "r²SCAN single point with band energies, 4 runs (48 atoms, 15 k-points, bands at 29 k-points, cell with vacuum): 22 to 34 s each on 16 vCPUs (AMD EPYC), summing to 1.8 min.", "r²SCAN single point with band energies, 2 runs (16 atoms, bands at 1 k-point): 15 s (36 k-points) and 30 s (45 k-points) on 4 vCPUs (Intel Xeon).", "HSE06 single point with band energies (16 atoms, 36 k-points, bands at 3 k-points): 11 s on 16 vCPUs (AMD EPYC).", "HSE06 single point, 4 runs (32 atoms, 6 k-points, cell with vacuum): 21 to 26 s each on 16 vCPUs, summing to 93 s.", "Together these used 6.7 vCPU-hours.", "These runs were for 4 cuts of its faces together."]}}